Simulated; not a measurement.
{"formula": "Li4PmTm3Se8", "space_group": "R-3m", "property": "refractive index and optical absorption", "method": {"name": "r²SCAN by independent particles, moved to HSE06's gap, without excitons, local fields, phonons or spin–orbit coupling", "program": "our DFT code", "known_error": "We have no test with 4f electrons held in the core, and in our tests on 54 other crystals with direct gaps over 1.2 eV, it missed the refractive index measured below the gap by 3% on average."}, "notes": ["The 4f electrons of Pm and Tm are held in the core, so every transition from or to them is missing, and the real crystal can absorb light below these onsets.", "The onsets share the error of HSE06's gap. In our tests on six semiconductors with 4f electrons in the core, HSE06's gap was narrower than the measured one, mostly an edge of absorption, by 0.35 eV on average and by up to 0.6.", "The remaining notes are on the crystal's structure and ground state.", "Pm and Tm are calculated as trivalent, with their 4f electrons held in the core, so those moments and levels are left out. Their PAW files are pslibrary's, regenerated with an added f projector that was set by agreement with VASP.", "Tm's empty 4f level may really lie below the conduction band, and narrow the gap.", "The gap in r²SCAN is typically 20 to 30% too narrow, by our tests."], "values": {"refractive_index_at_long_wavelengths": 2.47, "electronic_permittivity": 6.12, "refractive_index_at_589_nm": 2.65, "refractive_index_at_589_nm_by_polarisation": {"across c": 2.7, "along c": 2.54}, "birefringence_at_long_wavelengths": 0.112, "birefringence_at_589_nm": 0.155, "abbe_number": null, "onset_of_direct_absorption_at_1_per_μm_eV": 3.41, "onset_above_band_gap_eV": 1.05, "onset_of_direct_absorption_at_10_per_μm_eV": 3.54, "direct_absorption_at_589_nm_per_μm": 0, "efficiency_of_an_ideal_solar_cell_0.5_μm_thick_by_direct_absorption_percent": 3.2}, "structure": {"cell": {"a": 8.09, "c": 19.449}, "sites": [["Li", "3a", 0, 0, 0], ["Li", "9e", 0.5, 0, 0], ["Pm", "3b", 0, 0, 0.5], ["Tm", "9d", 0.5, 0, 0.5], ["Se", "6c", 0, 0, 0.2491], ["Se", "18h", 0.1621, 0.8379, 0.0828]], "relaxed_in": "r²SCAN", "starting_structure": "a calculated one from the Alexandria database"}, "ground_state": {"method": "r²SCAN", "program": "our DFT code", "energy_above_hull_meV_per_atom": 5, "magnetic_order_without_4f_moments": "none"}, "notes_on_the_results": {"notes": ["Every transition is moved up by 0.39 eV, which makes the least direct gap 2.37 eV, as in HSE06. That is also its band gap, to within 0.02 eV. The calculated cell is nearly 4 copies of a smaller one, whose bands it folds together, so the least direct gap here may be an indirect gap of that smaller cell.", "The transition across r²SCAN's least direct gap, at Γ in this cell's folded zone, is forbidden or nearly so: its Kane energy 2|p|²/m is under 0.01 eV. The first transition at that point whose mean Kane energy is 1 eV or more lies 1.16 eV higher.", "Direct absorption that is under 1 per μm, but can still matter in a thick piece, begins at the least direct gap of 2.37 eV.", "The polarisations' onsets lie close together: their spread, from where one reaches 1 per μm to where all do, is 0.05 eV.", "Up to 9 eV, the mean ε₂, smoothed by 0.1 eV, has peaks of 11 at 4.0 eV and 11 at 6.4 eV.", "The mean index rises by 0.1565 from 656 to 486 nm, for an Abbe number of 10.5, which doesn't count, since the crystal absorbs at or near those wavelengths.", "Sunlight (AM1.5G) offers 8.0 mA/cm² above the band gap of 2.36 eV, of which a film 500 nm thick on a mirror, with no reflection at its front, absorbs 1.7. With only the radiative loss of a perfect absorber with that gap, a film's efficiency would be 3.2%."]}, "run_times": {"this_property": ["Our DFT code, HSE06 single point with band energies (16 atoms, 3×3×3 k-mesh, bands at 3 k-points): 1.9 min on 16 vCPUs (Intel Xeon).", "Our DFT code, r²SCAN single point with independent-particle optics (16 atoms, 4×4×4 k-mesh, 181 bands, k·p interpolation between the k-points): 43 s on 4 vCPUs (AMD EPYC).", "Our DFT code, r²SCAN single point with independent-particle optics (16 atoms, 4×4×4 k-mesh, 1 k-point for the optics, 48 empty bands): 14 s on 4 vCPUs (AMD EPYC).", "Together these used 33 vCPU-minutes."]}}